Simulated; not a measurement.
{"formula": "TiTaZn", "space_group": "Cmme", "property": "plasma frequency and Fermi velocity", "method": {"name": "r²SCAN", "program": "The DFT code and BoltzTraP2 26.3.1", "known_error": "In our tests on 28 metals, its plasma frequencies missed the measured ones by 13% in the median and were mostly too high, most of all in the magnets Fe and FeSn, at 1.7 and 2.6 times the measured."}, "notes": ["BoltzTraP2 interpolated the bands from 980 irreducible k-points. The sums over the Fermi surface are at 300 K, without spin–orbit coupling. The plasma frequency is Drude's, unscreened. All electrons are taken to have one mean free path λ, which isn't calculated. Correlations that make electrons heavier are left out.", "These are the figures of the magnetic order that is given, and can change much with that order.", "The remaining notes are on the crystal's structure and ground state.", "r²SCAN can give a metal moments that are too large, or that the real one lacks, and can choose the wrong order."], "caution": "The crystal's structure or ground state is in some doubt; see the notes after the results.", "structure": {"cell": {"a": 3.605, "b": 4.204, "c": 13.047}, "sites": [["Ti", "4g", 0, 0.25, 0.2323], ["Ta", "4g", 0, 0.25, 0.5928], ["Zn", "4g", 0, 0.25, 0.9271]], "relaxed_in": "r²SCAN", "starting_structure": "a calculated one from the Alexandria database"}, "values": {"plasma_frequency_eV": 4.56, "rms_fermi_velocity_1e5_m_per_s": 3.96, "resistivity_times_mean_free_path_1e-16_ohm_m2": 10.4, "lowest_plasma_frequency_eV": 3.37, "highest_plasma_frequency_eV": 5.47, "resistivity_times_mean_free_path_along_best_axis_1e-16_ohm_m2": 7.02, "resistivity_times_mean_free_path_along_worst_axis_1e-16_ohm_m2": 22.0}, "ground_state": {"method": "r²SCAN", "program": "dft", "energy_above_hull_meV_per_atom": 121, "magnetic_order": "antiferromagnetic", "kind_of_order_is_decided_in_this_method": false}, "notes_on_the_results": {"notes": ["The plasma frequency is 5.47 eV along a, 4.59 along b and 3.37 along c, with a root mean square of 4.56. On their own k-mesh, these sums have 0.84 states per eV and atom at the Fermi level.", "The resistivity times λ is 7.02 × 10⁻¹⁶ Ω m² along a, 9.84 along b and 22.0 along c, with a harmonic mean of 10.4.", "The remaining notes are on the crystal's structure and ground state.", "The crystal's relaxation began in space group Aem2 with 6 atoms in the primitive cell, and ended within 0.03 Å of the higher symmetry of space group Cmme.", "The magnetic order is undecided, since the lowest states are too close to rank with confidence."]}, "run_times": {"this_property": ["r²SCAN single point with band energies, 5 runs (6 atoms, 972 k-points, spin-polarised): from 15 s (bands at 170 k-points) to 53 s (bands at 320 k-points) on 16 vCPUs, summing to 3.0 min.", "BoltzTraP2, band interpolation and Boltzmann transport, 3 runs (6 atoms, 12 bands): from 8 s (170 irreducible k-points) to 15 s (980 irreducible k-points) on 4 vCPUs (AMD EPYC), summing to 31 s.", "Together these used 50 vCPU-minutes."]}}